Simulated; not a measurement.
{"formula": "TiNbCr", "space_group": "Imma", "property": "plasma frequency and Fermi velocity", "method": {"name": "r²SCAN", "program": "The DFT code and BoltzTraP2 26.3.1", "known_error": "In our tests on 28 metals, its plasma frequencies missed the measured ones by 13% in the median and were mostly too high, most of all in the magnets Fe and FeSn, at 1.7 and 2.6 times the measured."}, "notes": ["BoltzTraP2 interpolated the bands from 3211 irreducible k-points. The sums over the Fermi surface are at 300 K, without spin–orbit coupling. The plasma frequency is Drude's, unscreened. All electrons are taken to have one mean free path λ, which isn't calculated. Correlations that make electrons heavier are left out.", "These are the figures of the magnetic order that is given, and can change much with that order.", "The remaining notes are on the crystal's structure and ground state.", "r²SCAN puts the magnetic metals Cr, Fe and Co too low in energy beside many of their compounds, so one that has been made can seem unstable, most of all where that element is among its competing phases.", "r²SCAN can give a metal moments that are too large, or that the real one lacks, and can choose the wrong order."], "values": {"plasma_frequency_eV": 2.92, "rms_fermi_velocity_1e5_m_per_s": 2.38, "resistivity_times_mean_free_path_1e-16_ohm_m2": 15.4, "lowest_plasma_frequency_eV": 1.99, "highest_plasma_frequency_eV": 3.69, "resistivity_times_mean_free_path_along_best_axis_1e-16_ohm_m2": 10.8, "resistivity_times_mean_free_path_along_worst_axis_1e-16_ohm_m2": 27.0}, "structure": {"cell": {"a": 5.089, "b": 5.344, "c": 7.25}, "sites": [["Ti", "4e", 0, 0.25, 0.6214], ["Nb", "4a", 0, 0, 0], ["Cr", "4c", 0.25, 0.25, 0.25]], "relaxed_in": "r²SCAN", "starting_structure": "a guess, made by putting other elements into a structure that a learned potential had relaxed, and scaling its cell"}, "ground_state": {"method": "r²SCAN", "program": "dft", "energy_above_hull_meV_per_atom": 204, "magnetic_order": "antiferromagnetic"}, "notes_on_the_results": {"notes": ["The plasma frequency is 3.69 eV along b, 2.84 along c and 1.99 along a, with a root mean square of 2.92. On their own k-mesh, these sums have 0.95 states per eV and atom at the Fermi level.", "The resistivity times λ is 10.8 × 10⁻¹⁶ Ω m² along b, 15.2 along c and 27.0 along a, with a harmonic mean of 15.4."]}, "run_times": {"this_property": ["r²SCAN single point with band energies, 15 runs (12 atoms, 504 k-points, spin-polarised): from 32 s (bands at 80 k-points) to 1.7 min (bands at 320 k-points) on 16 vCPUs (AMD EPYC), summing to 13 min.", "BoltzTraP2, band interpolation and Boltzmann transport, 4 runs (12 atoms, 24 bands): from 7 s (455 irreducible k-points) to 16 s (1,197 irreducible k-points) on 4 vCPUs (AMD EPYC), summing to 40 s.", "BoltzTraP2, band interpolation and Boltzmann transport (12 atoms, 24 bands, 3,211 irreducible k-points): 43 s on 32 vCPUs (AMD EPYC).", "Together these used 4.0 vCPU-hours."]}}